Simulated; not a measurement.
{"material": "amorphous Si₂₈Ga₁₀Se₆₂", "nominal_atomic_percent": {"Ga": 10.0, "Se": 62.0, "Si": 28.0}, "how_its_cells_were_made": "A learned potential (a NEP) cooled 6 melts of about 100 atoms (starting temperature 1200 K) at 0.7 K/ps, under 0.3 GPa, and another, PET-MAD, annealed them. VASP, in r²SCAN+rVV10 without spin, then relaxed each glass's atoms and volume at 0 K. The melts were cooled under a load, which was chosen to bring six trial glasses near their measured densities. So fast a quench leaves more disorder than a real glass has, and the composition may really crystallise or unmix.", "cell": "Number 6 of 6. One cell's values scatter about the glass's.", "atoms_in_the_cell": {"Ga": 10, "Se": 62, "Si": 28}, "structure": {"method": "A learned potential's quench, last relaxed in r²SCAN+rVV10 by our DFT code.", "cubic_cell_side_angstrom": 14.479, "positions_angstrom": {"Ga": [[1.81, 7.4, 6.2], [11.71, 13.09, 1.62], [5.59, 12.51, 0.45], [6.89, 8.0, 4.46], [10.25, 1.14, 11.47], [1.44, 13.12, 4.23], [6.11, 4.89, 9.66], [13.47, 13.48, 13.23], [10.29, 0.8, 13.86], [0.8, 9.81, 13.81]], "Se": [[14.18, 10.3, 3.24], [11.43, 13.9, 3.83], [9.67, 3.06, 14.47], [4.31, 11.96, 12.7], [1.51, 9.81, 11.55], [3.75, 12.5, 1.91], [4.88, 3.59, 14.13], [2.31, 3.61, 2.37], [1.21, 3.48, 12.82], [0.58, 14.33, 11.55], [10.81, 6.45, 1.05], [5.57, 2.74, 4.54], [9.5, 8.9, 12.97], [2.77, 8.99, 0.34], [7.18, 5.4, 6.75], [11.64, 12.1, 12.53], [4.69, 3.11, 8.33], [7.51, 5.61, 13.03], [9.77, 11.76, 5.96], [9.17, 2.3, 3.29], [6.34, 11.59, 7.25], [2.67, 0.45, 0.15], [0.45, 12.14, 6.18], [7.61, 11.53, 10.98], [0.35, 0.38, 3.06], [0.46, 12.13, 0.22], [0.53, 3.03, 9.2], [14.05, 5.84, 6.54], [3.89, 1.57, 11.49], [3.71, 5.69, 5.29], [12.92, 9.24, 14.32], [6.96, 10.34, 3.73], [8.61, 8.54, 6.36], [8.12, 7.79, 9.96], [3.66, 5.58, 11.04], [12.63, 0.55, 0.33], [8.0, 1.9, 6.91], [14.29, 5.79, 0.28], [6.45, 0.22, 14.24], [8.44, 2.61, 10.86], [10.8, 6.01, 4.87], [7.81, 6.59, 2.76], [12.33, 9.08, 6.59], [13.51, 12.31, 9.16], [4.99, 8.13, 7.89], [7.47, 13.86, 4.1], [2.06, 0.12, 8.5], [10.72, 5.5, 11.67], [10.65, 10.24, 9.49], [9.38, 13.52, 0.93], [1.31, 7.06, 3.3], [3.57, 9.89, 4.96], [12.34, 2.53, 11.65], [5.25, 8.68, 11.91], [7.07, 10.68, 0.19], [3.89, 13.68, 5.63], [13.45, 3.76, 3.35], [1.89, 2.69, 5.78], [3.16, 11.21, 8.56], [10.57, 9.35, 3.2], [13.11, 0.86, 6.72], [10.54, 14.12, 9.41]], "Si": [[7.77, 10.66, 5.79], [13.17, 11.09, 1.35], [10.47, 9.65, 5.49], [6.17, 3.32, 6.71], [12.75, 7.15, 5.37], [7.51, 1.6, 4.73], [1.89, 1.36, 12.72], [4.61, 1.37, 13.78], [0.72, 1.61, 7.39], [13.72, 1.51, 10.29], [8.95, 9.69, 10.91], [13.69, 8.02, 3.34], [8.98, 6.92, 11.92], [12.79, 14.46, 8.78], [3.42, 9.73, 12.78], [9.4, 0.06, 3.06], [4.54, 10.18, 7.04], [2.35, 12.8, 7.14], [0.57, 5.08, 2.35], [6.23, 10.65, 12.57], [9.96, 7.13, 3.07], [3.46, 3.9, 12.33], [11.55, 12.14, 10.29], [5.47, 6.8, 5.99], [0.84, 2.48, 3.75], [3.5, 11.99, 4.07], [9.11, 4.04, 12.5], [12.88, 7.3, 1.24]]}}, "density": {"method": "The volume that VASP's r²SCAN+rVV10 gave after the learned potential's quench.", "known_error": "It was about 4% under the measured density in 32 chalcogenide glasses and films.", "g_per_cm3": 3.49}, "thermal_conductivity": {"method": "Calculated by the harmonic theory of Allen and Feldman, in r²SCAN+rVV10 without spin, by our plane-wave PAW DFT code. That relaxed the cell's atoms again at its volume, to 0.003 eV/Å, and found its force constants by perturbation theory, at 420 eV and Γ. They were interpolated to 4×4×4 wavevectors, with the long-ranged forces of the Born charges. A mode's diffusivity sums its couplings to the others by the heat flux, and we gave that sum's delta function a Gaussian's standard deviation of 0.49 meV, which is four spacings of the lower half of the modes. The modes have Bose–Einstein statistics, and the structure is frozen at every temperature. Anharmonicity, the long free paths of sound waves, any electrons' heat and a film's interfaces are left out.", "known_error": "It usually reads low, and it failed its check on changes. For about 35 chalcogenide glasses and films at room temperature, it gave a median of about 0.75 of the measured value, and 0.6 to 1.15 for eight in ten. Most bulk selenides read about 0.7, as did Ge₂Sb₂Te₅, the best-measured film, while one laboratory's films and two Te-rich glasses mostly read high. It followed the changes among bulk Ge–Ga–Se glasses, but among like tellurides it did worse than assuming none. Other temperatures are unchecked, and many such glasses soften or crystallise below 600 K.", "at_300_k_w_per_m_k": 0.156, "along_x_y_and_z_at_300_k_w_per_m_k": [0.168, 0.178, 0.124], "by_temperature_w_per_m_k": {"100 K": 0.132, "150 K": 0.144, "200 K": 0.15, "250 K": 0.154, "300 K": 0.156, "400 K": 0.159, "500 K": 0.161, "600 K": 0.161}}, "dielectric_response": {"method": "Perturbation theory in r²SCAN+rVV10 by our DFT code, on one shifted k-point, with the ions' part from the harmonic modes at Γ. One soft mode can dominate that part in a cell.", "known_error": "These weren't checked against measurements, and defect levels in a quenched cell's gap can inflate them. In 99 chalcogenide cells the electronic constant was a median 6% above that of a method in VASP, and the static one 9%.", "electronic_dielectric_constant": 5.2, "static_dielectric_constant": 7.13, "mean_born_charges_e": {"Ga": 1.86, "Se": -1.24, "Si": 2.09}}, "run_times": ["r²SCAN+rVV10 relaxation, perturbation theory with a field and Allen–Feldman sums in our DFT code (100 atoms): 2,565 s on 16 vCPUs (AMD EPYC)."]}